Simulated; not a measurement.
{"formula": "Sn4AsTe2Se", "space_group": "P2/m", "property": "relaxed structure and formation energy", "method": {"name": "r²SCAN+rVV10", "program": "dft"}, "notes": ["A learned potential took the relaxation's first steps, and DFT finished it. No distortion of lower symmetry was looked for, except any that an order of spins or orbitals brings, so the crystal may be unstable against one.", "The values with spin–orbit coupling rest on a further run, with no atom moved. All the others leave it out.", "The hull is built from a list of measured and predicted phases of these elements, in the same method. Most of those were relaxed by a learned potential and then loosely by DFT, which in a few left the potential's cell as it was.", "The states at the Fermi level are averaged over about 0.1 eV.", "A label such as Sn1 counts that element's sites, in the structure's order.", "Our list of phases has no other structure of this formula, so none was compared."], "structure": {"cell": {"a": 7.442, "b": 4.258, "c": 7.489, "beta": 109.15}, "sites": [["Sn", "2m", 0.2511, 0, 0.7701], ["Sn", "2n", 0.2348, 0.5, 0.2256], ["As", "1a", 0, 0, 0], ["Te", "1f", 0, 0.5, 0.5], ["Te", "1g", 0.5, 0, 0.5], ["Se", "1e", 0.5, 0.5, 0]], "relaxed_in": "r²SCAN+rVV10", "before_relaxation": {"source": "a calculated one from the Alexandria database", "space_group": "P2/m", "cell": {"a": 7.514, "b": 4.33, "c": 7.555, "beta": 109.24}, "sites": [["Sn", "2m", 0.2516, 0, 0.7697], ["Sn", "2n", 0.2353, 0.5, 0.2252], ["As", "1a", 0, 0, 0], ["Te", "1f", 0, 0.5, 0.5], ["Te", "1g", 0.5, 0, 0.5], ["Se", "1e", 0.5, 0.5, 0]]}}, "values": {"formation_energy_eV_per_atom": -0.243, "energy_above_hull_meV_per_atom": 41, "cohesive_energy_eV_per_atom": 3.32, "band_gap_eV": 0.0, "states_at_fermi_level_per_eV_per_atom": 0.33, "unenhanced_sommerfeld_coefficient_mJ_per_K2_per_mol_of_atoms": 0.78, "density_g_per_cm3": 6.55, "volume_Å3_per_atom": 28.02, "magnetic_order": "none", "formation_energy_with_spin_orbit_eV_per_atom": -0.234, "band_gap_with_spin_orbit_eV": 0.0, "states_at_fermi_level_with_spin_orbit_per_eV_per_atom": 0.34, "dimensions_of_bonding": 3, "is_polar": false, "nearest_neighbours_Å": {"Sn–As": 2.92, "Sn–Se": 2.97, "Sn–Te": 3.1}, "neighbours": {"Sn1": "1 As at 2.93 Å, 2 Se at 2.97 Å and 3 Te (2 at 3.10 and 1 at 3.16 Å) [SnAsSe₂Te₃ octahedron, angles 86 to 93°]", "Sn2": "2 As at 2.92 Å, 1 Se at 2.99 Å and 3 Te (1 at 3.10 and 2 at 3.16 Å) [SnAs₂SeTe₃ octahedron, angles 85 to 94°]", "As": "6 Sn (4 at 2.92 and 2 at 2.93 Å)", "Te1": "6 Sn at 3.10 Å", "Te2": "6 Sn at 3.16 Å", "Se": "6 Sn (4 at 2.97 and 2 at 2.99 Å)"}, "shortest_distances_of_other_pairs_Å": {"Sn–Sn": 3.99}, "lowest_mixture_of_other_formulas": [{"formula": "SnTe", "space_group": "Fm-3m", "share_of_atoms": 0.5, "formation_energy_eV_per_atom": -0.283, "structure_is_from": "the Materials Project"}, {"formula": "SnSe", "space_group": "Pnma", "share_of_atoms": 0.25, "formation_energy_eV_per_atom": -0.478, "structure_is_from": "the Materials Project"}, {"formula": "SnAs", "space_group": "I4mm", "share_of_atoms": 0.25, "formation_energy_eV_per_atom": -0.094, "structure_is_by_analogy": true}], "energy_above_that_mixture_meV_per_atom": 41}, "notes_on_the_results": {"notes": ["Through its 1 As, 3 Te and 2 Se, Sn1 shares edges with 12 Sn, and corners with 6 Sn (Sn–As/Se/Te–Sn 180°). Through its 2 As, 3 Te and 1 Se, Sn2 shares edges with 12 Sn, and corners with 6 Sn (Sn–As/Se/Te–Sn 180°).", "The formation energy is relative to grey Sn, grey As, trigonal Te and trigonal Se.", "No lower state came from starting with parallel or opposed spins."], "on_the_method": {"known_error": "On compounds with a large volume per atom in our tests, it missed measured formation enthalpies by 0.06 eV per atom and volumes by 1.7% on average. Its competing phases and elements may have used any of our builds. Put on one zero, their energies agreed within 0.13 meV per atom in nine of ten, but about one magnetic run in fifty ended in another state."}}, "run_times": {"relaxation_and_ground_state": ["The learned potential PET-MAD, first guess at the structure, which DFT may not use (8 atoms): 11 s on 4 vCPUs (AMD EPYC).", "r²SCAN+rVV10 single point, 2 runs (8 atoms): 14 s (128 k-points, light settings) and 18 s (48 k-points, spin-polarised) on 4 vCPUs (AMD EPYC).", "r²SCAN+rVV10 single point, 7 runs: from 5 s (8 atoms, 128 k-points, spin-polarised, light settings) to 13 s (16 atoms, 64 k-points, spin-polarised, light settings) on 16 vCPUs (AMD EPYC), summing to 65 s.", "r²SCAN+rVV10 relaxation, 2 runs (8 atoms, 5 steps): 12 s (168 k-points) and 17 s (384 k-points) on 16 vCPUs (AMD EPYC).", "r²SCAN+rVV10 single point with band energies (8 atoms, 224 k-points, bands at 311 k-points): 15 s on 16 vCPUs (AMD EPYC).", "r²SCAN+rVV10 single point with density of states (8 atoms, 80 k-points, 640-point k-mesh for the density of states): 11 s on 16 vCPUs (AMD EPYC).", "r²SCAN+rVV10+SOC single point with density of states (8 atoms, 80 k-points, 640-point k-mesh for the density of states): 31 s on 16 vCPUs (AMD EPYC).", "Together these used 43 vCPU-minutes."]}}